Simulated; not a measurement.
{"fragment": "MoH(EtCp)2", "formula": "MoC14H19", "abbreviations": {"EtCp": "ethylcyclopentadienyl, C7H9"}, "face": "Mo(110)", "about": "Part of a network of reactions for the thermal atomic layer deposition of Mo on itself. The slab was cut from the crystal at rev-vdW-DF2's lattice (a = 3.149 Å), and is 6.7 Å thick, with its lowest 50% of atoms held. In rev-vdW-DF2's tests of this slab with Cl, CO and an adatom, a finer k-mesh than the energies' moved an energy of adsorption by up to 0.03 eV (1.5%), a wider cell (where the site was the same) by 0.02 eV (0.8%), and more held layers by 0.02 eV (0.9%), where the percentages are of those energies' mean size. ", "method": "Plane-wave PAW DFT. rev-vdW-DF2 made the structures and vibrations, from starts that learned potentials proposed, and r²SCAN+rVV10, optB88-vdW and RPBE are single points on those structures. optB88-vdW is close kin to rev-vdW-DF2, so their agreement shows little, and RPBE has no dispersion, so it binds large fragments too weakly. A star marks what is adsorbed. Each fragment is alone in its cell on a clean face, where a film that grows is crowded and rough. Energies are electronic, with no zero-point energy unless they say so. The slab is Mo100, with its lowest 50 atoms held, in a cell of 1.75 nm² by 25 Å, with a dipole correction. Its k-mesh is 2×2 shifted for structures and 3×3 for energies, which are extrapolated from a Gaussian smearing of 0.2 eV. Each energy had a search for lower electronic states. rev-vdW-DF2's also tested for a magnet, and the other methods have spin only where it found one. Free molecules and solids were relaxed in rev-vdW-DF2 too, in cells and meshes of their own, and each method has one cutoff for them and the slab. Atoms count as bonded within 1.22 times the sum of their covalent radii plus 0.1 Å, and hollows of different stacking aren't told apart. Wavenumbers are with the slab held still, so by the reduced mass the stretch of a bond to one of its atoms is too low, by up to about half where that atom is much the lighter.", "search": "The learned potential PET-MAD relaxed 112 starts, which were made by docking it at random sites. It then tried 96 changes to the lowest. Another learned potential relaxed 144 more starts. DFT relaxed 4 of the proposed structures.", "known_errors": ["Against 9 binding energies of H, O and small molecules on Ru, Rh and Ir, derived from measurements, the mean absolute error was 0.33 eV (29% of the mean size) in rev-vdW-DF2, 0.49 (43%) in r²SCAN+rVV10, 0.33 (29%) in optB88-vdW and 0.29 (25%) in RPBE. In rev-vdW-DF2, all of them were too strong. RPBE's error is mostly that of NH₃ and two alkanes, which it binds too weakly or not at all. In rev-vdW-DF2, 7 differences between them of over 0.2 eV (0.61 on average) were 25% off, and 100% had the right sign. So rev-vdW-DF2 missed our pass mark (0.2 eV and 25%, with differences under 50% off and 85% right in sign). Trends between faces are barely tested. No measured case had a halogen, a precursor or a large ligand, or was on Mo or a compound.", "In all 26 whole reactions that were checked against tabulated enthalpies (of metal halides, carbonyls and RuO₄), all four methods put the way from the gaseous precursor to the film too far uphill, by a mean 1.6 to 1.9 eV a molecule (47% to 57% of the mean size). Their spread doesn't show this error, and how it's shared among the steps is unknown.", "A random 75 early fragments were searched again, about three times as hard and from another seed. In rev-vdW-DF2 that found a state over 0.1 eV lower (3% of a mean formation energy) in 6 of them, by at most 0.8 eV. The larger ones among them had had about 50 to 65 starts on PET-MAD, where later ones have 112."], "first_starts_that_became_something_else_on_PET-MAD": {"Mo(EtCp)2* + H*": 13, "MoH(cyclo[C(CH2CH3)CHCCHCH])(EtCp)* + H*": 4, "MoH(cyclo[C(CH2CH3)CCHCHCH])(EtCp)* + H*": 2, "MoH(cyclo[C(CHCH3)CHCHCHCH])(EtCp)* + H*": 1, "others": 3}, "formation_energy_eV": {"reaction": "Mo(solid) + 14 CH4(g) → MoH(EtCp)2* + 18.5 H2(g)", "rev-vdW-DF2": 9.67, "r²SCAN+rVV10": 11.0, "optB88-vdW": 9.8, "RPBE": 14.56, "range": "4.89 eV, 43% of their mean size (1.33 eV without RPBE)", "signs": "agree"}, "in_rev-vdW-DF2": {"bonded": "Mo to 4 Mo; C to 1 Mo (×4); H to 1 Mo (×2); C to 2 Mo; C to 3 Mo", "bonds_to_the_slab_Å": {"Mo1–Mo(s)": [2.65, 2.65, 2.8, 3.11], "C10–Mo(s)": [2.68], "H24–Mo(s)": [2.09], "C25–Mo(s)": [2.53], "C26–Mo(s)": [2.17], "C28–Mo(s)": [2.31, 2.41], "C30–Mo(s)": [2.5, 2.55, 2.58], "C32–Mo(s)": [2.21], "H34–Mo(s)": [1.89]}, "own_bonds_Å": {"C2–C6": 1.53, "Mo1–C9": 2.39, "C6–C9": 1.5, "Mo1–C10": 2.32, "C9–C10": 1.44, "Mo1–C12": 2.32, "C10–C12": 1.44, "Mo1–C14": 2.32, "C12–C14": 1.42, "Mo1–C16": 2.36, "C9–C16": 1.42, "C14–C16": 1.44, "C18–C22": 1.52, "C22–H24": 1.14, "C22–C25": 1.5, "Mo1–C26": 2.43, "C25–C26": 1.49, "Mo1–H27": 2.11, "C26–C28": 1.5, "C28–C30": 1.52, "C25–C32": 1.44, "C30–C32": 1.47, "Mo1–H34": 1.8}, "bader_charge_e": -1.28, "bader_charges_e": {"Mo1": 0.71, "C2": 0.03, "C6": 0.07, "C9": -0.08, "C10": -0.23, "C12": -0.14, "C14": -0.15, "C16": -0.14, "C18": 0.03, "C22": 0.02, "C25": -0.15, "C26": -0.32, "C28": -0.3, "C30": -0.32, "C32": -0.19}, "work_function_eV": {"clean": 4.84, "with_it": 3.76}, "d_band_centre_of_the_bonded_atoms_when_clean_eV": -0.2, "largest_move_of_a_slab_atom_Å": 0.21, "wavenumbers_cm-1": "45 53 69 77 79 91 107 111 140 149 173 177 211 217 224 240 255 281 309 327 347 358 395 436 445 501 512 542 568 586 592 646 670 693 714 750 753 757 787 799 809 836 848 851 877 907 922 944 950 967 971 989 1005 1029 1032 1040 1041 1048 1082 1150 1168 1171 1188 1194 1202 1224 1235 1253 1287 1291 1327 1345 1355 1358 1361 1365 1395 1426 1431 1434 1440 1451 1456 1471 2434 2628 2760 2800 2895 2915 2925 2933 2958 2976 2998 3003 3010 3017 3094 3108 3118 3139", "poses_and_their_eV_above_it_on_the_structures_mesh": [["Mo to 4 Mo; C to 1 Mo (×4); H to 1 Mo (×2); C to 2 Mo; C to 3 Mo", 0.0], ["Mo to 4 Mo; C to 1 Mo (×3); C to 2 Mo (×3); H to 1 Mo", 0.05], ["Mo to 4 Mo; C to 1 Mo (×2); C to 3 Mo (×2); C to 2 Mo; H to 1 Mo", 0.09], ["Mo to 4 Mo; C to 1 Mo (×4); C to 2 Mo (×2); H to 1 Mo; H to 2 Mo", 0.29]], "structure_Å": "Mo1 0.00 0.00 2.12; C2 -1.71 3.95 4.19; H3 -1.41 5.01 4.21; H4 -1.98 3.65 5.21; H5 -2.61 3.88 3.56; C6 -0.58 3.09 3.63; H7 0.35 3.22 4.21; H8 -0.34 3.44 2.60; C9 -0.94 1.64 3.59; C10 -1.97 1.05 2.77; H11 -2.74 1.63 2.22; C12 -2.07 -0.35 3.12; H13 -2.82 -1.04 2.75; C14 -1.07 -0.63 4.09; H15 -0.88 -1.60 4.56; C16 -0.37 0.60 4.37; H17 0.43 0.72 5.09; C18 4.99 1.22 3.47; H19 5.14 0.57 4.35; H20 5.05 2.27 3.79; H21 5.82 1.04 2.77; C22 3.64 0.94 2.83; H23 2.81 1.14 3.54; H24 3.45 1.79 2.09; C25 3.46 -0.45 2.27; C26 2.14 -1.15 2.30; H27 1.53 -0.94 3.23; C28 2.41 -2.60 2.03; H29 1.82 -3.32 2.60; C30 3.92 -2.75 1.95; H31 4.41 -3.63 2.41; C32 4.50 -1.43 2.25; H33 5.47 -1.31 2.73; H34 1.13 1.38 1.88; Mo(s) -1.96 1.32 0.11; Mo(s) -1.10 -1.26 0.07; Mo(s) 0.75 1.45 0.03; Mo(s) 1.59 -1.27 0.20; Mo(s) 3.47 1.37 0.04; Mo(s) 4.44 -1.18 0.06; Mo(s) 2.58 -3.76 0.03; Mo(s) 5.29 -3.81 0.03"}, "notes_on_the_results": {"doubts": ["It has a ring that lies on the slab, and holds its Mo by only one carbon, so it's well on the way to splitting."]}, "run_times": ["a search for a fragment's poses with the learned potential PET-MAD (134 atoms): 1,376 s on 16 vCPUs (Intel Xeon).", "relaxations with a learned potential, and not DFT (134 atoms): 38 s on one shared H100.", "rev-vdW-DF2 relaxation of a slab, 5 runs (100 to 134 atoms): 112 to 1,445 s each on 16 vCPUs (AMD EPYC, Intel Xeon).", "rev-vdW-DF2 single point on a slab, with a search for lower electronic states, 3 runs (100 to 134 atoms): 64 to 1,293 s each on 16 vCPUs (AMD EPYC, Intel Xeon).", "r²SCAN+rVV10 single point on a slab, with a search for lower electronic states, 2 runs (100 to 134 atoms): 253 to 429 s each on 16 vCPUs (AMD EPYC, Intel Xeon).", "optB88-vdW single point on a slab, with a search for lower electronic states, 2 runs (100 to 134 atoms): 78 to 110 s each on 16 vCPUs (AMD EPYC).", "RPBE single point on a slab, with a search for lower electronic states, 2 runs (100 to 134 atoms): 63 to 143 s each on 16 vCPUs (AMD EPYC).", "a run of the DFT code that needed more memory (134 atoms): 657 s on 16 vCPUs (AMD EPYC).", "rev-vdW-DF2 single point on a slab, with a search for lower electronic states (134 atoms): 872 s on 32 vCPUs (Intel Xeon).", "rev-vdW-DF2 force constants of an adsorbate by finite differences in the DFT code, 6 runs (134 atoms): 1,524 to 4,947 s each on 16 vCPUs (AMD EPYC, Intel Xeon)."]}